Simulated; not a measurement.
{"formula": "NiRhPtAl", "space_group": "I-4m2", "property": "electric field gradients and quadrupole couplings", "method": {"name": "r²SCAN", "program": "our DFT code", "known_error": "These runs use our DFT code's usual PAW data, as the ground state did."}, "notes": ["The gradients are for atoms at rest. Vzz is the tensor's principal value of largest size. A coupling is the size of eQVzz/h, for the isotope's tabulated quadrupole moment Q (Stone, IAEA, INDC(NDS)-0833, 2021).", "Spin–orbit coupling is left out, which can move the gradients at and beside Pt. In our tests it moved some heavy elements' by next to nothing, and Bi's in Bi₂Se₃ by over half.", "We haven't compared a gradient at Pt with measurement, so the known error doesn't cover it.", "The gradients are those of the magnetic state, whose order, uneven filling of the orbitals or slight distortion can give a site a gradient or an asymmetry that the structure's symmetry forbids. Where it makes a site's atoms differ, the largest is given. An NQR line leaves out the hyperfine field of that order, which would split it.", "The remaining notes are on the crystal's structure and ground state.", "r²SCAN can give a metal moments that are too large, or that the real one lacks, and can choose the wrong order."], "caution": "Some of these results are doubtful; see the notes after them.", "values": {"sites": {"Ni": {"Vzz_1e21_V_per_m2": 5.91, "asymmetry": 0.0, "isotope": "61Ni", "quadrupole_coupling_size_MHz": 23.2, "highest_NQR_line_MHz": 11.6}, "Rh": {"Vzz_1e21_V_per_m2": 4.03, "asymmetry": 0.0}, "Pt": {"Vzz_1e21_V_per_m2": 15.4, "asymmetry": 0.0, "Vzz_axis": "along c"}, "Al": {"Vzz_1e21_V_per_m2": -0.62, "asymmetry": 0.0, "isotope": "27Al", "quadrupole_coupling_size_MHz": 2.19, "highest_NQR_line_MHz": 0.658}}}, "structure": {"cell": {"a": 3.965, "c": 6.749}, "sites": [["Ni", "2a", 0, 0, 0], ["Rh", "2c", 0, 0.5, 0.25], ["Pt", "2d", 0, 0.5, 0.75], ["Al", "2b", 0, 0, 0.5]], "relaxed_in": "r²SCAN", "starting_structure": "a calculated one from the Alexandria database"}, "ground_state": {"method": "r²SCAN", "program": "our DFT code", "energy_above_hull_meV_per_atom": 27, "magnetic_order": "ferromagnetic"}, "notes_on_the_results": {"notes": ["By Löwdin's projections in our DFT code, Pt's d orbitals hold 9.04 electrons, and dxy + dx²−y² − (dxz + dyz)/2 − dz² is −0.05, with z along the axis of Vzz. These counts move charge from anions to cations, so they compare only between sites with like neighbours, and to about 0.03 electron. A positive imbalance makes Vzz more positive, but uneven p orbitals, which aren't counted, often outweigh it.", "The gradient at Pt is what is left of large parts that cancel.", "The gradient at Ni is less sure than the known error says. In our repeats of gradients over 0.3 × 10²¹ V/m² that passed our other checks, our DFT code's and VASP's sizes differed by over a quarter at 17 of 48 sites of Ni, against 4% of the sites of most other elements.", "At Ni, Rh and Al, a coarser mesh of k-points may change the gradient by up to a quarter, or by 0.04 × 10²¹ V/m² where it is small.", "The remaining notes are on the crystal's structure and ground state.", "The crystal's relaxation began in space group F-43m with 4 atoms in the primitive cell, and didn't keep that symmetry."]}, "run_times": {"this_property": ["Our DFT code, r²SCAN single point with electric field gradients (16 atoms, 864 k-points, spin-polarised): 2.2 min on 16 vCPUs (Intel Xeon).", "Our DFT code, r²SCAN single point with electric field gradients on a coarser k-mesh as a check (16 atoms, 512 k-points, spin-polarised): 2.8 min on 4 vCPUs (Intel Xeon).", "Our DFT code, r²SCAN single point (16 atoms, 1,024 k-points, spin-polarised): 2.5 min on 16 vCPUs (AMD EPYC).", "Together these used 87 vCPU-minutes."]}}